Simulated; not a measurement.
{"formula": "Cu2FeInTe4", "space_group": "I-4", "property": "effective masses", "method": {"name": "r²SCAN+rVV10 without spin–orbit coupling or phonons, as the bare bands' conductivity masses, averaged over each edge's carriers at 300 K", "program": "The DFT code and BoltzTraP2 26.3.1", "known_error": "Our tests don't cover masses that fail their checks, or that are from a gap under 0.1 eV."}, "notes": ["Carrier masses, by BoltzTraP2 on the DFT code's bands in r²SCAN+rVV10 without spin–orbit coupling, whose gap is 0.07 eV. They are averaged over the carriers in all of a band edge's valleys at 300 K, with one relaxation time, and over magnetic domains. The figures in these notes are only a guide, and aren't given as values.", "The remaining notes are on the crystal's structure and ground state.", "r²SCAN+rVV10 can choose the wrong magnetic order, or give one to a crystal that really has none."], "caution": "Some of these results are doubtful; see the notes after them.", "values": {"electron_mass_mₑ": null, "hole_mass_mₑ": null}, "structure": {"cell": {"a": 6.065, "c": 12.129}, "sites": [["Cu", "2a", 0, 0, 0], ["Cu", "2c", 0, 0.5, 0.25], ["Fe", "2b", 0, 0, 0.5], ["In", "2d", 0, 0.5, 0.75], ["Te", "8g", 0.2345, 0.2702, 0.382]], "relaxed_in": "r²SCAN+rVV10", "starting_structure": "a calculated one from the Alexandria database"}, "ground_state": {"method": "r²SCAN+rVV10", "program": "dft", "energy_above_hull_meV_per_atom": 56, "magnetic_order": "antiferromagnetic"}, "notes_on_the_results": {"notes": ["Electrons: 2.18 mₑ in the ab plane and 0.93 along c, with a harmonic mean of 1.51. Their density-of-states mass, with all bands and valleys, is 2.04 mₑ. At the edge's own wavevector, the next band of its spin lies 0.23 eV higher. Among the states within 0.1 eV of the edge, that vertical distance falls to about 0.15 eV.", "Holes: 0.60 mₑ in the ab plane and 0.48 along c, with a harmonic mean of 0.55. Their density-of-states mass, with all bands and valleys, is 0.66 mₑ. At the edge's own wavevector, the next band of its spin lies 0.24 eV lower. Among the states within 0.1 eV of the edge, that vertical distance falls to about 0.18 eV.", "The magnetic cell is twice as large as the crystal's primitive cell. That folds the bands, so the next band can be the same one, brought from another wavevector.", "With a gap under 0.1 eV the masses are unsure, since a slight error in the levels could close it, or change a light mass greatly.", "The remaining notes are on the crystal's structure and ground state.", "Calculated moments can open a gap as narrow as this crystal's in one that is really a metal, as r²SCAN's do in TaSe₂, though a real gap may also be wider."]}, "run_times": {"this_property": ["r²SCAN+rVV10 single point with band energies, 5 runs (16 atoms, 90 k-points, spin-polarised): from 81 s (bands at 64 k-points) to 4.8 min (bands at 320 k-points) on 16 vCPUs (AMD EPYC), summing to 17 min.", "BoltzTraP2, band interpolation and Boltzmann transport (16 atoms, 14 bands, 581 irreducible k-points): 9 s on 4 vCPUs (AMD EPYC).", "Together these used 4.6 vCPU-hours."]}}